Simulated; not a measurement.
{"formula": "Hg3BrF", "space_group": "Imm2", "property": "orbital make-up of the electronic states", "method": {"name": "r²SCAN+rVV10, with Löwdin's projections of the states", "program": "our DFT code", "known_error": "In our tests on 61 crystals, our DFT code and VASP agreed within 0.05 eV on a centre and 1 point on a share nine times in ten, but another choice of orbitals often changes a share by 10 to 60% of itself, and typically moves a centre by 0.1 eV, or by 0.3 for an early metal's d and 0.7 for a metal's p."}, "notes": ["Our DFT code projects the states on free atoms' orbitals, made orthogonal by Löwdin's method, and our own script averages over energy, so counts and shares are approximate.", "A shell's centre is the mean energy of the middle 80% of its filled states, over all its element's atoms, and its marks are the means around their 10% and 90% points. Its count includes its share of the bonds, so a formally empty shell has one too.", "What a shell has below the lowest energy that is counted, as in the 2s bands of N, O and F, is left out, so its count can be short.", "Energies are from the valence-band top, and states are counted down to −12 eV, or −17 for Hg 5d. A shell may have gaps between its marks, so its centre is a mean and needn't be a level. Weight in a distant band can pull a mark far out, and the centre too.", "The shares of the highest filled and the lowest empty state are means over any states that are degenerate with them. Those within 0.3 eV can differ, since a flatter band nearby can outweigh that state.", "These states are calculated without spin–orbit coupling, which would split Br 4p and Hg 5d."], "caution": "Some of these results are doubtful; see the notes after them.", "structure": {"cell": {"a": 3.991, "b": 8.835, "c": 7.551}, "sites": [["Hg", "2a", 0, 0, 0], ["Hg", "4d", 0, 0.2887, 0.08], ["Br", "2a", 0, 0, 0.439], ["F", "2b", 0, 0.5, 0.2747]], "relaxed_in": "r²SCAN+rVV10", "starting_structure": "a calculated one from the Alexandria database"}, "values": {"filled_shells": {"Hg 5d": {"electrons_per_atom": 10.0, "centre_eV": -5.87, "lower_mark_eV": -7.0, "upper_mark_eV": -4.7}, "Br 4p": {"electrons_per_atom": 5.7, "centre_eV": -2.48, "lower_mark_eV": -5.3, "upper_mark_eV": -0.8}, "F 2p": {"electrons_per_atom": 5.8, "centre_eV": -3.89, "lower_mark_eV": -6.2, "upper_mark_eV": -2.2}}, "shares_within_0.3_eV_of_the_valence_band_top_percent": {"Br 4p": 39, "F 2p": 3, "Hg 5d": 2, "the rest": 56}, "shares_within_0.3_eV_of_the_conduction_band_bottom_percent": {"Br 4p": 9, "Hg 5d": 4, "F 2p": 3, "the rest": 84}, "shares_of_the_highest_filled_state_percent": {"Br 4p": 46, "F 2p": 4, "Hg 5d": 1, "the rest": 49}, "shares_of_the_lowest_empty_state_percent": {"Br 4p": 6, "Hg 5d": 4, "F 2p": 3, "the rest": 87}}, "ground_state": {"method": "r²SCAN+rVV10", "program": "our DFT code", "energy_above_hull_meV_per_atom": 103, "magnetic_order": "none"}, "notes_on_the_results": {"notes": ["The rest of the states lies in shells that aren't named, such as most elements' outer s, or in no orbital, as between the atoms. At the valence-band top and conduction-band bottom it is so large that the named shells are a poor description. Most metals' empty p shells aren't projected on, so their neighbours' counts and shares take in part of that weight.", "The remaining notes are on the crystal's structure and ground state.", "The crystal's relaxation moved far from the starting structure.", "The crystal's strongest bonds, judged by their lengths, formed chains before its relaxation, and now form a three-dimensional network.", "At its size, the gap in r²SCAN+rVV10 is typically 20 to 40% too narrow, by our tests, and can be under half the real one."]}, "run_times": {"this_property": ["Our DFT code, r²SCAN+rVV10 single point with density of states (5 atoms, 7×7×7 k-mesh, 15×15×15 k-mesh for the density of states): 43 s on 16 vCPUs (Intel Xeon)."]}}